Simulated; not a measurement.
{"formula": "NaCaCrCl6", "space_group": "P-31c", "property": "relaxed structure and formation energy", "method": {"name": "r²SCAN+U+rVV10 (U = 1 eV on Cr)", "program": "dft", "known_error": "On oxides and halides with a U in our tests, it missed measured formation enthalpies by 0.03 eV per atom and volumes by 2% on average. Its competing phases and elements may have used any of our builds. Put on one zero, their energies agreed within 0.13 meV per atom in nine of ten, but about one magnetic run in fifty ended in another state."}, "notes": ["A learned potential took the relaxation's first steps, and DFT finished it. No distortion of lower symmetry was looked for, except any that an order of spins or orbitals brings, so the crystal may be unstable against one.", "The hull is built from a list of measured and predicted phases of these elements, in the same method. Most of those were relaxed by a learned potential and then loosely by DFT, which in a few left the potential's cell as it was.", "The energies of the metals with a U, and of O₂, F₂ and Cl₂, each have a shift that is fitted to measured formation enthalpies.", "The formation energy is relative to bcc Na, fcc Ca, Cr's fitted energy and Cl₂'s fitted energy.", "Our list of phases has no other structure of this formula, so none was compared.", "In our tests on five chlorides and bromides, the gap in r²SCAN with a U was up to 1.5 eV too narrow.", "r²SCAN+U+rVV10 can choose the wrong magnetic order, or give one to a crystal that really has none."], "caution": "Some of these results are doubtful; see the notes after them.", "values": {"formation_energy_eV_per_atom": -1.99, "energy_above_hull_meV_per_atom": 21, "band_gap_eV": 2.89, "gap_is_direct": true, "least_direct_gap_eV": 2.89, "density_g_per_cm3": 2.49, "volume_Å3_per_atom": 24.24, "magnetic_order": "ferromagnetic", "kind_of_order_is_decided_in_this_method": false, "net_moment_μB_per_formula_unit": 3.0, "dimensions_of_bonding": 3, "is_polar": false, "nearest_neighbours_Å": {"Cr–Cl": 2.37, "Ca–Cl": 2.71, "Na–Cl": 2.8}, "neighbours": {"Na": "6 Cl at 2.80 Å [NaCl₆ octahedron]", "Ca": "6 Cl at 2.71 Å [CaCl₆ octahedron, angles 77 to 96°]", "Cr": "6 Cl at 2.37 Å [CrCl₆ octahedron]", "Cl": "1 Cr at 2.37 Å, 1 Ca at 2.71 Å and 1 Na at 2.80 Å"}, "shortest_distances_of_other_pairs_Å": {"Ca–Cr": 3.8}, "lowest_mixture_of_other_formulas": [{"formula": "CrCl3", "space_group": "R-3", "share_of_atoms": 0.444, "formation_energy_eV_per_atom": -1.428, "structure_is_from": "the Materials Project"}, {"formula": "CaCl2", "space_group": "Pbca", "share_of_atoms": 0.333, "formation_energy_eV_per_atom": -2.734, "structure_is_by_analogy": true}, {"formula": "NaCl", "space_group": "Fm-3m", "share_of_atoms": 0.222, "formation_energy_eV_per_atom": -2.091, "structure_is_from": "the Materials Project"}], "energy_above_that_mixture_meV_per_atom": 21}, "structure": {"cell": {"a": 6.575, "c": 11.657}, "sites": [["Na", "2b", 0, 0, 0], ["Ca", "2c", "1/3", "2/3", 0.25], ["Cr", "2d", "2/3", "1/3", 0.25], ["Cl", "12i", 0.0403, 0.3753, 0.6315]], "relaxed_in": "r²SCAN+U+rVV10 (U = 1 eV on Cr)", "before_relaxation": {"source": "a calculated one from the Alexandria database", "space_group": "P-31c", "cell": {"a": 6.664, "c": 12.145}, "sites": [["Na", "2b", 0, 0, 0], ["Ca", "2c", "1/3", "2/3", 0.25], ["Cr", "2d", "2/3", "1/3", 0.25], ["Cl", "12i", 0.0419, 0.3794, 0.6358]]}}, "notes_on_the_results": {"notes": ["The lowest orders that were compared lie within 1 meV per magnetic atom of each other, so in this method the crystal would order only below about 10 K, if at all, unless other pairs of spins couple more strongly.", "Through its 6 Cl, Na shares corners with 6 Ca and 6 Cr. Through its 6 Cl, Ca shares edges with 3 Cr, and corners with 6 Na. Through its 6 Cl, Cr shares edges with 3 Ca, and corners with 6 Na.", "The CaCl₂ in the mixture lies 10 meV per atom below a measured form, which is in space group Pnnm (COD 1011280).", "The magnetic order is undecided, since the lowest states are too close to rank with confidence.", "Occupations of the d shells' natural orbitals, out of 1 for each spin, with U = 1 eV on Cr: Cr, majority 0.98 × 3, 0.37 × 2 and minority 0.25 × 2, 0.08 × 3.", "The band gap is direct, at a point near k = (0.53, −0.27, 0.41). Both edges of the gap belong to the majority spin. Here k is in the reciprocal axes of the conventional cell."]}, "run_times": {"relaxation_and_ground_state": ["The learned potential PET-OMat, first guess at the structure, which DFT may not use (18 atoms): 10 s on 4 vCPUs (Intel Xeon).", "r²SCAN+U+rVV10 single point, 5 runs (18 atoms): from 14 s (18 k-points, light settings) to 29 s (18 k-points, spin-polarised, light settings) on 4 vCPUs (Intel Xeon), summing to 2.0 min.", "r²SCAN+U+rVV10 single point, 6 runs (spin-polarised): from 8 s (36 atoms, 9 k-points, light settings) to 51 s (36 atoms, 72 k-points) on 16 vCPUs, summing to 2.8 min.", "r²SCAN+U+rVV10 relaxation (18 atoms, 32 k-points, spin-polarised, 6 steps): 13 s on 16 vCPUs (Intel Xeon).", "r²SCAN+U+rVV10 single point with band energies, 3 runs (18 atoms, 144 k-points, spin-polarised): from 20 s (bands at 15 k-points) to 32 s (bands at 23 k-points) on 16 vCPUs (Intel Xeon), summing to 79 s.", "Together these used 77 vCPU-minutes."]}}